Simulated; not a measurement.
{"formula": "La2YSbO7", "space_group": "Imma", "property": "Seebeck coefficient against doping and temperature", "of": {"carriers": "electrons"}, "method": {"name": "Boltzmann equation at a constant relaxation time, on HSE06's bands with spin–orbit coupling, as our own script fitted them to its levels and r²SCAN's", "program": "The DFT code and BoltzTraP2 26.3.1", "known_error": "In our only tests with gaps over 1 eV in r²SCAN, on three oxides and TiCoSb, whose gaps reach 2.2 eV, it fell short of all 14 measured coefficients, typically by a third."}, "notes": ["BoltzTraP2 interpolated the bands from 110 k-points that symmetry leaves distinct, and misses further points near the edges by about 2 meV.", "Each mass is that of one parabolic band with as many electrons and the same conductivity or Seebeck coefficient.", "The values without an axis are for grains of all orientations side by side.", "While one sign of carrier conducts, the coefficient depends on how the relaxation time changes with energy, and not on its length. The second set of values has scattering in proportion to the density of states, which in doped crystals missed measurements by more, nearly always falling short, and sometimes had the wrong sign.", "The highest power factor is sought among the dopings of 10¹⁷ to 10²¹ per cm³ that give the coefficient the carriers' own sign, and leave the Fermi level within 0.5 eV of the gap.", "Doping only moves the Fermi level in the static crystal's bands, which is crude at 10²¹ per cm³. Phonon drag and polarons are left out, and whether the crystal can be so doped or so heated isn't calculated.", "The remaining notes are on the crystal's structure and ground state.", "The gap in r²SCAN is typically 20 to 30% too narrow, by our tests."], "caution": "Some of these results are doubtful; see the notes after them.", "values": {"net_doping_per_cm3": [1e+18, 1e+19, 1e+20, 1e+21], "seebeck_coefficient_microvolt_per_K": {"300 K": [-404, -213, -70, null], "600 K": [-495, -300, -127, null], "900 K": [-550, -354, -170, null]}, "seebeck_coefficient_with_scattering_by_density_of_states_microvolt_per_K": {"300 K": [-352, -167, -42, null], "600 K": [-442, -248, -84, null], "900 K": [-494, -298, -119, null]}, "seebeck_coefficient_by_axis_microvolt_per_K": {"a": {"300 K": [-404, -213, -71, null], "600 K": [-496, -301, -128, null], "900 K": [-552, -355, -172, null]}, "b": {"300 K": [-404, -213, -70, null], "600 K": [-496, -301, -128, null], "900 K": [-552, -355, -172, null]}, "c": {"300 K": [-403, -212, -69, null], "600 K": [-494, -298, -125, null], "900 K": [-547, -350, -166, null]}}, "conductivity_over_relaxation_time_1e18_per_ohm_m_s": {"300 K": [0.055, 0.54, 5.0, null], "600 K": [0.052, 0.51, 4.9, null], "900 K": [0.049, 0.49, 4.6, null]}, "conductivity_over_relaxation_time_by_axis_1e18_per_ohm_m_s": {"a": {"300 K": [0.049, 0.49, 4.5, null], "600 K": [0.047, 0.47, 4.4, null], "900 K": [0.044, 0.44, 4.2, null]}, "b": {"300 K": [0.055, 0.55, 5.1, null], "600 K": [0.053, 0.52, 5.0, null], "900 K": [0.05, 0.5, 4.8, null]}, "c": {"300 K": [0.06, 0.59, 5.4, null], "600 K": [0.056, 0.56, 5.2, null], "900 K": [0.052, 0.52, 4.9, null]}}, "fermi_level_above_the_conduction_band_bottom_eV": {"300 K": [-0.06, 0.01, 0.15, null], "600 K": [-0.17, -0.04, 0.13, null], "900 K": [-0.3, -0.12, 0.1, null]}, "conductivity_mass_in_electron_masses": {"300 K": [0.51, 0.52, 0.56, null], "600 K": [0.54, 0.55, 0.58, null], "900 K": [0.58, 0.58, 0.61, null]}, "seebeck_mass_in_electron_masses": {"300 K": [0.5, 0.5, 0.52, null], "600 K": [0.51, 0.51, 0.52, null], "900 K": [0.52, 0.52, 0.53, null]}, "highest_power_factor_over_relaxation_time_1e10_W_per_m_K2_s": {"300 K": 2.9, "600 K": 7.8, "900 K": 14}, "doping_at_that_power_factor_per_cm3": {"300 K": 3e+19, "600 K": 9e+19, "900 K": 2e+20}, "seebeck_coefficient_at_that_power_factor_microvolt_per_K": {"300 K": -130, "600 K": -137, "900 K": -141}, "gap_of_these_bands_eV": 4.53}, "structure": {"cell": {"a": 7.644, "b": 7.741, "c": 10.881}, "sites": [["La", "4a", 0, 0, 0], ["La", "4c", 0.25, 0.25, 0.25], ["Y", "4d", 0.25, 0.25, 0.75], ["Sb", "4b", 0, 0, 0.5], ["O", "4e", 0, 0.25, 0.1296], ["O", "4e", 0, 0.25, 0.4436], ["O", "4e", 0, 0.25, 0.857], ["O", "16j", 0.1899, 0.0252, 0.6231]], "relaxed_in": "r²SCAN", "starting_structure": "a guess, made by putting other elements into another crystal's structure, and relaxing or resizing it with learned potentials"}, "ground_state": {"method": "r²SCAN", "program": "dft", "energy_above_hull_meV_per_atom": 0, "magnetic_order": "none"}, "notes_on_the_results": {"notes": ["The bands are r²SCAN's, corrected by a fit to HSE06's own levels at 36 k-points. Near the edges the fit misses a point that is left out of it by about 6 meV, on average.", "The bands have a gap of 4.53 eV, against a gap of 3.55 eV in r²SCAN with spin–orbit coupling. HSE06 places f bands only roughly, so these results would be unreliable if the narrow f bands of La lay near a band edge, which this calculation doesn't tell.", "Within 0.3 eV of their bottom, the conduction bands have minima at Γ (one valley).", "A null Seebeck coefficient at one doping is where the Fermi level would lie over 0.5 eV beyond the gap, which wasn't calculated."]}, "run_times": {"this_property": ["r²SCAN+SOC single point with band energies, 5 runs (22 atoms, 3×3×3 k-mesh): from 13 s (bands at 6 k-points) to 42 s (bands at 46 k-points) on 16 vCPUs (AMD EPYC), summing to 2.5 min.", "Gaussian-process model of a hybrid's correction to the bands, 3 runs: 1 to 2 s each on 4 vCPUs, summing to 5 s.", "HSE06+SOC single point with band energies, 4 runs (22 atoms, 16 k-points, light settings): from 69 s (bands at 6 k-points) to 1.9 min (bands at 9 k-points) on 32 vCPUs (AMD EPYC), summing to 5.8 min.", "BoltzTraP2, band interpolation and Boltzmann transport (22 atoms, 16 bands, 110 irreducible k-points): 7 s on 4 vCPUs (AMD EPYC).", "BoltzTraP2, band interpolation and search for valleys (22 atoms, 16 bands, 110 irreducible k-points): 3 s on 4 vCPUs (AMD EPYC).", "Together these used 3.8 vCPU-hours."]}}